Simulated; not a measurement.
{"formula": "LiN3", "space_group": "C2/m", "property": "the elastic constants, and the bulk, shear and Young's moduli", "method": {"name": "small strains, starting from the crystal as relaxed in BLYP", "program": "our DFT code", "run_in": "BLYP", "as_run": ["Our DFT code strained the relaxed crystal, in BLYP."], "by_quantity": ["elastic constant C₁₁, elastic constant C₁₂, elastic constant C₁₃, elastic constant C₃₃, elastic constant C₄₄, elastic constant C₆₆: BLYP; from a calculation that gave no moduli"], "in_general": "The cell is strained slightly along each independent direction, its atoms are relaxed, and the elastic constants are read from the stresses, in the ground state's own method and magnetic order. The moduli are Hill's means for a dense polycrystal at 0 K. They say how a perfect crystal gives at first, and nothing of when it yields or breaks. Our DFT code, VASP or ABINIT gives the forces and stresses, and our own scripts fit the constants to them. Outside our DFT code they also relax the atoms, and they correct VASP's stress for its cutoff."}, "notes": ["Our DFT code strained the relaxed crystal, in BLYP."], "caution": "Some of these results are doubtful; see the notes after them.", "structure": {"cell": {"a": 5.803, "b": 3.393, "c": 5.14, "beta": 110.53}, "sites": [["Li", "2a", 0, 0, 0], ["N", "2d", 0, 0.5, 0.5], ["N", "4i", 0.408, 0, 0.2551]], "relaxed_in": "BLYP", "starting_structure": "a calculated one from the Materials Project"}, "values": {"bulk_modulus_in_GPa": null, "shear_modulus_in_GPa": null, "Young's_modulus_in_GPa": null}, "notes_on_the_results": {"notes": ["Elastic constants in GPa (atoms relaxed under strains of about 1%, x along a and y in the plane of a and b): C₁₁ = 45.1, C₁₂ = 22.6, C₁₃ = 9.6, C₂₂ = 40.4, C₂₃ = 16.7, C₃₃ = 139, C₄₄ = 1.7, C₅₅ = 4.4, C₆₆ = 7.6, C₁₅ = 5.5, C₂₅ = −1.4, C₃₅ = 10.4, C₄₆ = −4.4.", "The crystal is mechanically unstable, and has no moduli: a strain in the proportions ε₄ = 1, ε₆ = 0.5 lowers its energy. That strain's stiffness is so near zero that a small error could reverse this."], "on_the_method": {"caveats": ["The crystal is mechanically unstable, and has no moduli: a strain in the proportions ε₄ = 1, ε₆ = 0.5 lowers its energy. That strain's stiffness is so near zero that a small error could reverse this."]}}, "run_times": {"this_calculation": ["Our DFT code, BLYP relaxation in a fixed cell for the elastic constants, 9 runs (4 atoms, 405 k-points): from 3 s (1 step) to 8 s (5 steps) on 4 vCPUs (AMD EPYC), summing to 51 s."]}}